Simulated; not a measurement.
{"formula": "Ba6P2N", "space_group": "P2_1/c", "property": "band gap", "method": {"name": "HSE06, without phonons or spin–orbit coupling", "program": "dft", "known_error": "We have no test on such magnets, and in our tests on 44 magnetic insulators of 3d metals HSE06 missed the measured gap by 0.7 eV on average."}, "notes": ["The least direct gap is taken within one spin.", "HSE06's band edges were sought on its k-mesh, at points where the ground state's bands lie at or near their edges, and where its own levels pointed to a narrower gap. So a place that symmetry doesn't fix is usually taken from those bands, and is only rough.", "Coordinates of k are in the reciprocal axes of the conventional cell.", "The remaining notes are on the crystal's structure and ground state.", "r²SCAN+rVV10 can choose the wrong magnetic order, or give one to a crystal that really has none."], "caution": "The crystal's structure or ground state is in some doubt; see the notes after the results.", "structure": {"cell": {"a": 7.344, "b": 8.719, "c": 12.109, "beta": 124.95}, "sites": [["Ba", "4e", 0.1231, 0.0397, 0.2483], ["Ba", "4e", 0.2056, 0.7049, 0.0593], ["Ba", "4e", 0.3693, 0.1527, 0.0565], ["P", "4e", 0.3029, 0.1153, 0.7437], ["N", "2a", 0, 0, 0]], "relaxed_in": "r²SCAN+rVV10", "starting_structure": "a calculated one from the Alexandria database"}, "values": {"band_gap_eV": 0.24, "gap_type": "between opposite spins", "valence_top_at": "near k = (0.2, 0, −0.69)", "conduction_bottom_at": "zone-boundary point k = (0, 0, 0.5)", "least_direct_gap_eV": 0.3, "least_direct_gap_at": "near k = (0.23, 0, −0.72)"}, "ground_state": {"method": "r²SCAN+rVV10", "program": "dft", "energy_above_hull_meV_per_atom": 16, "band_gap_eV": 0.12, "magnetic_order": "ferromagnetic", "kind_of_order_is_decided_in_this_method": false}, "notes_on_the_results": {"notes": ["The valence top is in the majority spin, and the conduction bottom in the other.", "At their nearest, the two edges' k-points lie 0.17 Å⁻¹ apart.", "The remaining notes are on the crystal's structure and ground state.", "A distortion to a lower symmetry shifts atoms by up to 0.03 Å, which is averaged out in the structure that is given."]}, "run_times": {"this_property": ["HSE06 single point with band energies, 3 runs (18 atoms, 12 k-points, spin-polarised): from 1.9 min to 2.6 min (both of those: bands at 9 k-points) on 16 vCPUs (AMD EPYC), summing to 6.9 min."]}}